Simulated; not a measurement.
{"formula": "RaY2NiO5", "space_group": "Immm", "property": "orbital make-up of the electronic states", "method": {"name": "r²SCAN+U (U = 2.4 eV on Ni), with Löwdin's projections of the states", "program": "our DFT code", "known_error": "In our tests on eleven compounds of Cr to Ni, VASP's U, which acts on other orbitals than our DFT code's, gave the d states 1 to 9 points more of the valence edge, in one made the lowest empty state another band's, and moved the d states' centre up by up to 0.4 eV and the anion's p down by up to 0.6 in the five where those were compared, while another choice of orbitals often changes a share by 10 to 60% of itself."}, "notes": ["Our DFT code projects the states on free atoms' orbitals, made orthogonal by Löwdin's method, and our own script averages over energy, so counts and shares are approximate.", "A shell's centre is the mean energy of the middle 80% of its filled states, over all its element's atoms, and its marks are the means around their 10% and 90% points. Its count includes its share of the bonds, so a formally empty shell has one too.", "What a shell has below the lowest energy that is counted, as in the 2s bands of N, O and F, is left out, so its count can be short.", "Energies are from the valence-band top, and states are counted down to −12 eV. A shell may have gaps between its marks, so its centre is a mean and needn't be a level. Weight in a distant band can pull a mark far out, and the centre too.", "The U lowers the filled states of the shell that it acts on and raises the empty ones, so these figures depend on its size.", "The shares of the highest filled and the lowest empty state are means over any states that are degenerate with them. Those within 0.3 eV can differ, since a flatter band nearby can outweigh that state.", "The rest of the states lies in shells that aren't named, such as most elements' outer s, or in no orbital, as between the atoms. Most metals' empty p shells aren't projected on, so their neighbours' counts and shares take in part of that weight.", "The empty d shell of Ra is projected on for the shares, and not for the counts.", "The d shells of Ra and Y are wide enough to take in part of the neighbours' states, so their weight in the filled states can be too high.", "The values leave out spin–orbit coupling.", "The remaining notes are on the crystal's structure and ground state.", "Nearly all the compounds of Ra from which the hull is built are copies of like elements' compounds, so a missing competing phase is likelier than usual.", "In our tests on oxides of divalent Mn or Ni, the gap in r²SCAN with a U was mostly too narrow, by up to 1.8 eV.", "r²SCAN+U can choose the wrong magnetic order, or give one to a crystal that really has none."], "structure": {"cell": {"a": 3.798, "b": 5.823, "c": 11.377}, "sites": [["Ra", "2a", 0, 0, 0], ["Y", "4j", 0.5, 0, 0.2966], ["Ni", "2c", 0.5, 0.5, 0], ["O", "2d", 0.5, 0, 0.5], ["O", "8l", 0, 0.2372, 0.3491]], "relaxed_in": "r²SCAN+U (U = 2.4 eV on Ni)", "starting_structure": "a guess, made by putting other elements into another crystal's structure, with its cell estimated from like compounds, by learned potentials and a fit to DFT's volumes"}, "values": {"filled_shells": {"Y 4d": {"electrons_per_atom": 1.3, "centre_eV": -2.94, "lower_mark_eV": -5.1, "upper_mark_eV": -1.4}, "Ni 3d": {"electrons_per_atom": 8.2, "centre_eV": -2.93, "lower_mark_eV": -5.1, "upper_mark_eV": -0.7}, "O 2p": {"electrons_per_atom": 5.1, "centre_eV": -2.32, "lower_mark_eV": -4.3, "upper_mark_eV": -0.9}}, "shares_within_0.3_eV_of_the_valence_band_top_percent": {"O 2p": 63, "Ni 3d": 31, "Y 4d": 2, "the rest": 4}, "shares_within_0.3_eV_of_the_conduction_band_bottom_percent": {"Ra 6d": 48, "Y 4d": 37, "O 2p": 8, "Ni 3d": 2, "the rest": 5}, "shares_of_the_highest_filled_state_percent": {"O 2p": 67, "Ni 3d": 26, "Y 4d": 2, "Ra 6d": 1, "the rest": 4}, "shares_of_the_lowest_empty_state_percent": {"Ra 6d": 54, "Y 4d": 34, "O 2p": 6, "the rest": 6}}, "ground_state": {"method": "r²SCAN+U", "program": "our DFT code", "energy_above_hull_meV_per_atom": 0, "magnetic_order": "antiferromagnetic"}, "repeats": [{"of": "the analysis of the shells", "report": ["Our own script projected VASP's r²SCAN+U states of our DFT code's structure on free atoms' orbitals, made orthogonal by Löwdin's method, so counts and shares are approximate.", "Filled states per atom, of the shells that this analysis covers, with their centre, and in brackets their mean energies around the 10% and the 90% mark: Y 4d, 1.2 electrons at −2.95 eV (−5.11 to −1.42); Ni 3d, 8.2 electrons at −2.57 eV (−4.89 to −0.52); O 2p, 5.1 electrons at −2.34 eV (−4.30 to −0.90).", "Energies are from the valence-band top, and states are counted down to −12 eV. A shell may have gaps between its marks, and a little weight in a distant band can pull either one far out. The d shell of Y is wide enough to take in part of its neighbours' states, so its count can be too high.", "VASP's U acts on other orbitals than our DFT code's. In our tests on eleven crystals it gave the metal's d states 1 to 9 percentage points more of the valence edge, and in one the lowest empty state was another band's. It put the d states' centre up to 0.4 eV higher in the five where that was compared, and in two of those the anion's p centre 0.3 to 0.6 eV lower."]}, {"of": "the analysis of the band edges", "report": ["Our own script projected VASP's r²SCAN+U states of our DFT code's structure on free atoms' orbitals, made orthogonal by Löwdin's method, so counts and shares are approximate.", "States within 0.3 eV of the valence-band top: 57% O 2p, 37% Ni 3d, 2% Y 4d, 1% Ra 6d and 4% in other orbitals. The highest filled state itself is 65% O 2p, 28% Ni 3d, 2% Y 4d, 1% Ra 6d and 4% in other orbitals.", "States within 0.3 eV of the conduction-band bottom: 49% Ra 6d, 36% Y 4d, 8% O 2p, 1% Ni 3d and 6% in other orbitals. The lowest empty state itself is 54% Ra 6d, 33% Y 4d, 6% O 2p and 6% in other orbitals.", "The analysis covers only Ra 6d, Y 4d, Ni 3d and O 2p, so any other shell, such as the s of Ra, Y and Ni, counts among the other orbitals, however large its part.", "VASP's U acts on other orbitals than our DFT code's. In our tests on eleven crystals it gave the metal's d states 1 to 9 percentage points more of the valence edge, and in one the lowest empty state was another band's. It put the d states' centre up to 0.4 eV higher in the five where that was compared, and in two of those the anion's p centre 0.3 to 0.6 eV lower."]}], "run_times": {"this_property": ["Our DFT code, r²SCAN+U single point with density of states, 2 runs (18 atoms, 100 k-points, 968-point k-mesh for the density of states, spin-polarised): 99 s to 2.0 min each on 16 vCPUs (Intel Xeon).", "Of these, the runs added for the analysis of the shells (methods run: r²SCAN+U) used 26 vCPU-minutes.", "Of these, the runs added for the analysis of the band edges (methods run: r²SCAN+U) used 33 vCPU-minutes.", "A calculation may also rest on runs that weren't added for it."]}}